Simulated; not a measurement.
{"formula": "TiMnSb", "space_group": "P4/nmm", "property": "relaxed structure and formation energy", "method": {"name": "r²SCAN", "program": "dft", "known_error": "On magnetic metals in our tests, it missed measured formation enthalpies by 0.08 eV per atom and volumes by 2% on average. Its competing phases and elements may have used any of our builds. Put on one zero, their energies agreed within 0.13 meV per atom in nine of ten, but about one magnetic run in fifty ended in another state."}, "notes": ["A learned potential took the relaxation's first steps, and DFT finished it. No distortion of lower symmetry was looked for, except any that an order of spins or orbitals brings, so the crystal may be unstable against one.", "The values with spin–orbit coupling rest on a further run, with no atom moved and the spins started along c. All the others leave it out.", "The hull is built from a list of measured and predicted phases of these elements, in the same method. Most of those were relaxed by a learned potential and then loosely by DFT, which in a few left the potential's cell as it was.", "In our tests the cohesive energies of 22 transition metals missed by 0.4 eV per atom on average, and a compound carries its elements' errors in proportion.", "The states at the Fermi level are averaged over about 0.1 eV.", "The formation energy is relative to ω-Ti (lower in r²SCAN than its usual form), antiferromagnetic δ-Mn (lower in r²SCAN than its usual form) and rhombohedral Sb.", "r²SCAN can give a metal moments that are too large, or that the real one lacks, and can choose the wrong order.", "r²SCAN's large moments on Mn made several metals' volumes over 5% too large in our tests."], "caution": "Some of these results are doubtful; see the notes after them.", "values": {"formation_energy_eV_per_atom": -0.404, "energy_above_hull_meV_per_atom": 0, "cohesive_energy_eV_per_atom": 3.89, "band_gap_eV": 0.0, "states_at_fermi_level_per_eV_per_atom": 0.43, "unenhanced_sommerfeld_coefficient_mJ_per_K2_per_mol_of_atoms": 1.0, "density_g_per_cm3": 6.74, "volume_Å3_per_atom": 18.46, "magnetic_order": "antiferromagnetic", "kind_of_order_is_decided_in_this_method": true, "net_moment_μB_per_formula_unit": 0.0, "formation_energy_with_spin_orbit_eV_per_atom": -0.403, "band_gap_with_spin_orbit_eV": 0.0, "states_at_fermi_level_with_spin_orbit_per_eV_per_atom": 0.43, "dimensions_of_bonding": 3, "is_polar": false, "nearest_neighbours_Å": {"Mn–Sb": 2.77, "Ti–Sb": 2.84}, "neighbours": {"Ti": "5 Sb (1 at 2.84 and 4 at 2.86 Å) and 4 Mn at 2.87 Å", "Mn": "4 Sb at 2.77 Å, 4 Mn at 2.86 Å and 4 Ti at 2.87 Å [cuboctahedron]", "Sb": "4 Mn at 2.77 Å and 5 Ti (1 at 2.84 and 4 at 2.86 Å)"}, "shortest_distances_of_other_pairs_Å": {"Ti–Ti": 3.93}, "lowest_mixture_of_other_formulas": [{"formula": "TiSb", "space_group": "P6_3/mmc", "share_of_atoms": 0.667, "formation_energy_eV_per_atom": -0.567, "structure_is_from": "the Materials Project"}, {"formula": "Mn", "share_of_atoms": 0.333}], "energy_above_that_mixture_meV_per_atom": -26}, "structure": {"origin_choice": 2, "cell": {"a": 4.045, "c": 6.766}, "sites": [["Ti", "2c", 0.25, 0.25, 0.301], ["Mn", "2a", 0.75, 0.25, 0], ["Sb", "2c", 0.25, 0.25, 0.7212]], "relaxed_in": "r²SCAN", "before_relaxation": {"source": "a calculated one from the Alexandria database", "space_group": "P4/nmm", "origin_choice": 2, "cell": {"a": 4.127, "c": 6.11}, "sites": [["Ti", "2c", 0.25, 0.25, 0.2457], ["Mn", "2a", 0.75, 0.25, 0], ["Sb", "2c", 0.25, 0.25, 0.7277]]}}, "notes_on_the_results": {"notes": ["Learned potentials relaxed some other structures of this formula and put them higher, and DFT didn't calculate them, so one may still be lower."]}, "run_times": {"relaxation_and_ground_state": ["The learned potential PET-OMat, first guess at the structure, which DFT may not use (6 atoms): 8 s on 4 vCPUs (AMD EPYC).", "r²SCAN single point, 6 runs (spin-polarised): from 8 s (6 atoms, 96 k-points) to 31 s (6 atoms, 288 k-points, light settings) on 4 vCPUs, summing to 95 s.", "r²SCAN relaxation, 2 runs (6 atoms, 384 k-points, spin-polarised): 8 s (2 steps) and 52 s (8 steps) on 4 vCPUs.", "r²SCAN relaxation, 2 runs (12 atoms, spin-polarised): 12 s (243 k-points, 6 steps) and 14 s (168 k-points, 8 steps) on 16 vCPUs (AMD EPYC).", "r²SCAN single point, 15 runs (spin-polarised): from 6 s (6 atoms, 294 k-points, light settings) to 29 s (24 atoms, 72 k-points, light settings) on 4 vCPUs, summing to 4.3 min.", "r²SCAN single point with band energies (12 atoms, 392 k-points, bands at 123 k-points, spin-polarised): 3 s on one H100 GPU.", "r²SCAN single point with density of states (12 atoms, 147 k-points, 1,176-point k-mesh for the density of states, spin-polarised): 92 s on 4 vCPUs (AMD EPYC 7R32).", "r²SCAN+SOC single point with density of states (12 atoms, 147 k-points, 1,176-point k-mesh for the density of states): 15 s on one H100 GPU.", "Together these used 41 vCPU-minutes and 18 s of an H100."]}}